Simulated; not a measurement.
{"formula": "Na2MnTe2", "space_group": "Ibam", "property": "relaxed structure and formation energy", "method": {"name": "r²SCAN+rVV10", "program": "dft"}, "notes": ["A learned potential took the relaxation's first steps, and DFT finished it. No distortion of lower symmetry was looked for, except any that an order of spins or orbitals brings, so the crystal may be unstable against one.", "The values with spin–orbit coupling rest on a further run, with no atom moved and the spins started along c. All the others leave it out.", "The hull is built from a list of measured and predicted phases of these elements, in the same method. Most of those were relaxed by a learned potential and then loosely by DFT, which in a few left the potential's cell as it was.", "In our tests the cohesive energies of 22 transition metals missed by 0.4 eV per atom on average, and a compound carries its elements' errors in proportion.", "The formation energy is relative to bcc Na, antiferromagnetic δ-Mn (lower in r²SCAN+rVV10 than its usual form) and trigonal Te.", "Our list of phases has no other structure of this formula, so none was compared.", "Its gap is called direct or indirect in the zone of the magnetic cell, which is twice as large as the crystal's primitive cell and folds its bands.", "Without a U, the gap in r²SCAN+rVV10 of a compound with moments on an open d shell can be several times too narrow.", "r²SCAN+rVV10 can choose the wrong magnetic order, or give one to a crystal that really has none."], "values": {"formation_energy_eV_per_atom": -0.93, "energy_above_hull_meV_per_atom": 0, "cohesive_energy_eV_per_atom": 3.08, "band_gap_eV": 2.16, "gap_is_direct": false, "least_direct_gap_eV": 2.42, "density_g_per_cm3": 4.12, "volume_Å3_per_atom": 28.68, "magnetic_order": "antiferromagnetic", "kind_of_order_is_decided_in_this_method": true, "net_moment_μB_per_formula_unit": 0.0, "formation_energy_with_spin_orbit_eV_per_atom": -0.923, "band_gap_with_spin_orbit_eV": 2.09, "dimensions_of_bonding": 3, "is_polar": false, "nearest_neighbours_Å": {"Mn–Te": 2.71, "Na–Te": 3.14}, "neighbours": {"Na": "5 Te at 3.14 to 3.35 Å and 2 Mn at 3.35 Å [1 more Te at 3.97 Å]", "Mn": "4 Te at 2.71 Å, 2 Mn at 3.17 Å and 4 Na at 3.35 Å [MnTe₄ tetrahedron]", "Te": "2 Mn at 2.71 Å (72° apart) and 5 Na at 3.14 to 3.35 Å"}, "shortest_distances_of_other_pairs_Å": {"Na–Na": 3.93}, "lowest_mixture_of_other_formulas": [{"formula": "Na2Mn2Te3", "space_group": "C2/c", "share_of_atoms": 0.56, "formation_energy_eV_per_atom": -0.825, "structure_is_by_analogy": true}, {"formula": "Na6MnTe4", "space_group": "P6_3mc", "share_of_atoms": 0.44, "formation_energy_eV_per_atom": -1.018, "structure_is_from": "the Materials Project"}], "energy_above_that_mixture_meV_per_atom": -20}, "structure": {"cell": {"a": 7.104, "b": 12.727, "c": 6.343}, "sites": [["Na", "8j", 0.1639, 0.3643, 0], ["Mn", "4a", 0, 0, 0.25], ["Te", "8j", 0.2217, 0.1197, 0]], "relaxed_in": "r²SCAN+rVV10", "before_relaxation": {"source": "a calculated one from the Alexandria database", "space_group": "Ibam", "cell": {"a": 7.193, "b": 12.861, "c": 6.548}, "sites": [["Na", "8j", 0.1649, 0.3636, 0], ["Mn", "4a", 0, 0, 0.25], ["Te", "8j", 0.2212, 0.1183, 0]]}}, "notes_on_the_results": {"notes": ["Through its 5 Te, Na shares edges with 7 Na and 2 Mn, and corners with 6 Na (Na–Te–Na 94 to 173°) and 6 Mn. Through its 4 Te, Mn shares edges with 4 Na and 2 Mn, and corners with 12 Na.", "The relaxed crystal is itself among the listed phases, one built by analogy with a form of K₂MnTe₂."], "on_the_method": {"known_error": "On compounds with a large volume per atom in our tests, it missed measured formation enthalpies by 0.06 eV per atom and volumes by 1.7% on average. Its competing phases and elements may have used any of our builds. Put on one zero, their energies agreed within 0.13 meV per atom in nine of ten, but about one magnetic run in fifty ended in another state."}}, "run_times": {"relaxation_and_ground_state": ["The learned potential PET-OMat, first guess at the structure, which DFT may not use (10 atoms): 9 s on 4 vCPUs (AMD EPYC).", "r²SCAN+rVV10 single point, 7 runs (spin-polarised): from 9 s (10 atoms, 3×3×3 k-mesh, light settings) to 16 s (20 atoms, 12 k-points, light settings) on 4 vCPUs (Intel Xeon), summing to 84 s.", "r²SCAN+rVV10 single point, 6 runs (spin-polarised): from 5 s (20 atoms, 16 k-points, light settings) to 17 s (20 atoms, 100 k-points) on 16 vCPUs, summing to 61 s.", "r²SCAN+rVV10 relaxation, 2 runs (spin-polarised): 7 s (10 atoms, 32 k-points, 4 steps) and 12 s (20 atoms, 25 k-points, 6 steps) on 16 vCPUs (AMD EPYC).", "r²SCAN+rVV10 single point with band energies, 3 runs (20 atoms, spin-polarised): from 10 s (15 k-points, bands at 12 k-points) to 39 s (100 k-points, bands at 65 k-points) on 16 vCPUs (AMD EPYC), summing to 68 s.", "r²SCAN+rVV10+SOC single point with band energies (20 atoms, 15 k-points, bands at 12 k-points): 34 s on 16 vCPUs (AMD EPYC).", "Together these used 55 vCPU-minutes."]}}